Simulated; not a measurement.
{"formula": "Sc4AlSnN", "space_group": "Cmcm", "property": "Mössbauer parameters", "of": {"nucleus": "119Sn"}, "method": {"name": "r²SCAN", "program": "dft", "known_error": "In our tests its isomer shifts missed 27 measured ones by 0.12 mm/s on average, and its splittings were typically a quarter off, and too large for tin(II)."}, "notes": ["The parameters are for atoms at rest. Velocities are for the γ ray of 23.87 keV. The splitting has the sign of eQVzz, for the excited level's tabulated quadrupole moment Q of −132 mb (Stone, IAEA, INDC(NDS)-0833, 2021).", "The isomer shift is against CaSnO₃ or SnO₂, from the density at the nucleus by a straight line that is fitted to the measured shifts of 27 sites. How well it ranks similar crystals hasn't been tested.", "Spin–orbit coupling is left out, which can move the gradients at and beside Sn. In our tests it moved some heavy elements' by next to nothing, and Bi's in Bi₂Se₃ by over half."], "caution": "The crystal's structure or ground state is in some doubt; see the notes after the results.", "values": {"sites": {"Sn": {"isomer_shift_mm_per_s": 1.77, "quadrupole_splitting_mm_per_s": 0.33, "Vzz_1e21_V_per_m2": -3.94, "asymmetry": 0.08, "Vzz_axis": "along b (towards a neighbouring Sc)"}}}, "structure": {"cell": {"a": 6.139, "b": 14.897, "c": 6.14}, "sites": [["Sc", "4c", 0, 0.093, 0.25], ["Sc", "4c", 0, 0.4044, 0.25], ["Sc", "8d", 0.25, 0.25, 0], ["Al", "4c", 0, 0.8892, 0.25], ["Sn", "4c", 0, 0.6057, 0.25], ["N", "4c", 0, 0.2496, 0.25]], "relaxed_in": "r²SCAN", "starting_structure": "a calculated one from the Alexandria database"}, "ground_state": {"method": "r²SCAN", "program": "dft", "energy_above_hull_meV_per_atom": 88, "magnetic_order": "none"}, "notes_on_the_results": {"notes": ["By Löwdin's projections, Sn's valence shell holds 1.44 s and 3.49 p electrons, of which the p orbital along the axis of Vzz holds 1.20 electrons, and the two across it 1.14 each on average. These counts move charge from anions to cations, so they compare only between sites with like neighbours, and to about 0.03 electron. In our tests an imbalance of under 0.2 electron followed the gradient poorly. In a few test crystals an s electron was worth about +3.6 mm/s of shift, and a p electron −0.4.", "The remaining notes are on the crystal's structure and ground state.", "The ground state's bands, in r²SCAN, touch or overlap only slightly, and that functional can close a real gap."]}, "run_times": {"this_property": ["r²SCAN single point with electric field gradients, 2 runs (14 atoms): 13 s (320 k-points) and 20 s (756 k-points) on 16 vCPUs (Intel Xeon).", "r²SCAN single point (14 atoms, 320 k-points): 18 s on 16 vCPUs (Intel Xeon).", "Together these used 14 vCPU-minutes."]}}